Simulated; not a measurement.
{"formula": "TaFe2B2", "space_group": "I4/mmm", "property": "orbital make-up of the electronic states", "method": {"name": "r²SCAN, with Löwdin's projections of the states", "program": "our DFT code", "known_error": "In our tests on 61 crystals, our DFT code and VASP agreed within 0.05 eV on a centre and 1 point on a share nine times in ten, but another choice of orbitals often changes a share by 10 to 60% of itself, and typically moves a centre by 0.1 eV, or by 0.3 for an early metal's d and 0.7 for a metal's p."}, "notes": ["Our DFT code projects the states on free atoms' orbitals, made orthogonal by Löwdin's method, and our own script averages over energy, so counts and shares are approximate.", "A shell's centre is the mean energy of the middle 80% of its filled states, over all its element's atoms, and its marks are the means around their 10% and 90% points. Its count includes its share of the bonds, so a formally empty shell has one too.", "Energies are from the Fermi level, and states are counted down to −12 eV, or −17 for Ta 5d and B 2p. A shell may have gaps between its marks, so its centre is a mean and needn't be a level. Weight in a distant band can pull a mark far out, and the centre too.", "Densities of states are of both spins, and are converged to about 5%, except beside narrow peaks and in dips. Those at the Fermi level are averaged over about 0.1 eV, so beside a steep edge they take in its tail.", "The rest of the states lies in shells that aren't named, such as most elements' outer s, or in no orbital, as between the atoms. Most metals' empty p shells aren't projected on, so their neighbours' counts and shares take in part of that weight.", "These states are calculated without spin–orbit coupling, which would split Ta 5d.", "The remaining notes are on the crystal's structure and ground state.", "r²SCAN puts the magnetic metals Cr, Fe and Co too low in energy beside many of their compounds, so one that has been made can seem unstable, most of all where that element is among its competing phases.", "r²SCAN can give a metal moments that are too large, or that the real one lacks, and can choose the wrong order."], "caution": "The crystal's structure or ground state is in some doubt; see the notes after the results.", "structure": {"cell": {"a": 3.296, "c": 9.189}, "sites": [["Ta", "2a", 0, 0, 0], ["Fe", "4d", 0, 0.5, 0.25], ["B", "4e", 0, 0, 0.4054]], "relaxed_in": "r²SCAN", "starting_structure": "a calculated one from the Alexandria database"}, "values": {"filled_shells": {"Ta 5d": {"electrons_per_atom": 3.9, "centre_eV": -3.82, "lower_mark_eV": -8.4, "upper_mark_eV": -1.0}, "Fe 3d": {"electrons_per_atom": 6.7, "centre_eV": -3.29, "lower_mark_eV": -5.7, "upper_mark_eV": -1.3}, "B 2p": {"electrons_per_atom": 2.8, "centre_eV": -4.79, "lower_mark_eV": -8.3, "upper_mark_eV": -1.7}}, "states_at_the_fermi_level_per_eV_per_atom": 0.44, "mean_states_per_eV_per_atom_in_ranges_from_the_fermi_level": {"−1.5 to 0 eV": 0.37, "−0.3 to 0 eV": 0.33, "0 to 0.3 eV": 0.55, "0 to 1.5 eV": 0.67}, "shares_at_the_fermi_level_percent": {"Fe 3d": 61, "Ta 5d": 24, "B 2p": 12, "the rest": 4}, "states_at_the_fermi_level_per_eV_per_atom_of_its_element": {"Ta 5d": 0.53, "Fe 3d": 0.66, "B 2p": 0.13}}, "ground_state": {"method": "r²SCAN", "program": "our DFT code", "energy_above_hull_meV_per_atom": 55, "magnetic_order": "ferromagnetic", "kind_of_order_is_decided_in_this_method": false}, "notes_on_the_results": {"notes": ["Within 1.5 eV of the Fermi level the density of states, per eV and atom and averaged over about 0.1 eV, is highest (0.86) at +1.00 eV. Within 1.5 eV of the Fermi level it is lowest (0.30) at −0.60 eV.", "The remaining notes are on the crystal's structure and ground state.", "The magnetic order is undecided, since the lowest states are too close to rank with confidence."]}, "run_times": {"this_property": ["Our DFT code, r²SCAN single point with density of states (5 atoms, 11×11×11 k-mesh, 21×21×21 k-mesh for the density of states, spin-polarised): 25 s on 16 vCPUs (AMD EPYC)."]}}